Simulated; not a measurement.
{"formula": "ScTiSbO6", "space_group": "P-31c", "property": "point defect", "of": {"defect": "Sb vacancy"}, "method": {"name": "HSE06 supercell at one k-point, with the atoms held where r²SCAN left them after a search in PBEsol, and corrected for its size", "program": "VASP 6.6.1, with our DFT code for the band gap and the permittivities, and pydefect 0.10.1 for the correction"}, "notes": ["Charges from +3 to −5 were calculated, in a supercell of 72 atoms whose images lie 10.2 Å apart. There, at one mean-value k-point, away from Γ, VASP relaxed 64 defect structures with PBEsol, and then, with r²SCAN, the best at each charge that the defect held. A relaxation stops, often at its first step in the second functional, once it is predicted to gain under 4 meV more in the first or 8 meV in the second, and that gain is counted. One that runs out of steps may have up to 50 meV left. The size correction (after Kumagai and Oba) uses a static permittivity of 27 to 28 by axis.", "Each charge's spin was chosen at a k-point that splits degenerate levels, and in PBEsol unless another came close there, so a higher one may be the true one. Only the nearest neighbours are listed, so longer bonds may be left out.", "In such a compound of Ti, HSE06's gap may be too wide as well as too narrow, and the levels' depths err with it.", "The remaining notes are on the crystal's structure and ground state.", "In a wide-gap oxide of Ti, V, Nb, Ta, Mo or W, the gap in r²SCAN is typically 0 to 15% below the measured edge of absorption, by our tests."], "caution": "Some of these results are doubtful; see the notes after them.", "values": {"host_band_gap_eV": 4.44, "stable_charges": null, "transition_levels": [{"charges": "+3/0", "above_valence_band_eV": null, "below_conduction_band_eV": null}, {"charges": "0/-2", "above_valence_band_eV": null, "below_conduction_band_eV": null}, {"charges": "-2/-3", "above_valence_band_eV": 2.16, "below_conduction_band_eV": 2.27}, {"charges": "-3/-5", "above_valence_band_eV": 2.37, "below_conduction_band_eV": 2.07}]}, "structure": {"cell": {"a": 5.103, "c": 9.12}, "sites": [["Sc", "2b", 0, 0, 0], ["Ti", "2c", "1/3", "2/3", 0.25], ["Sb", "2d", "2/3", "1/3", 0.25], ["O", "12i", 0.0025, 0.3497, 0.1334]], "relaxed_in": "r²SCAN", "starting_structure": "a calculated one from the Alexandria database"}, "ground_state": {"method": "r²SCAN", "program": "our DFT code", "energy_above_hull_meV_per_atom": 58, "magnetic_order": "none"}, "notes_on_the_results": {"notes": ["VASP then ran HSE06 on ten of the defect's structures and on the perfect cell, with the atoms held. Those are the states that were stable in r²SCAN or might become so, and the hybrid hasn't tested any other charge. The valence-band top is the perfect cell's highest level, moved by r²SCAN's step from its k-point to the true top, and the gap of 4.4 eV is HSE06's by our DFT code. These values leave out spin–orbit coupling, which hardly changes the ground state's gap.", "The study in r²SCAN has these doubts. The closed shell at a charge of +1 came out unstable beside a stable open one, from whose structure it wasn't started. So a lower form or spin of it may have been missed, and its energy and levels aren't settled. The closed shell at a charge of −1 came out unstable beside a stable open one, from whose structure it wasn't started. So a lower form or spin of it may have been missed, and its energy and levels aren't settled. That charge may be the lowest in mid-gap, so the energy there isn't settled. The hybrid ran only on its structures, so a level beside a charge of +1 and −1 isn't settled here either.", "As the Fermi level rises through the gap, the defect's charge seems to go from +3 to 0, then −2, then −3, then −5. (+3/0) isn't settled, and came out 1.07 eV above the valence-band top and 3.36 eV below the conduction-band bottom. It takes more than one electron at once (negative U), and there the charge +2 lies 0.74 eV higher and +1 lies 0.56 eV higher. (0/−2) isn't settled, and came out 2.01 eV above the valence-band top and 2.43 eV below the conduction-band bottom. It takes more than one electron at once (negative U), and there the charge −1 lies 0.11 eV higher. (−2/−3) lies 2.16 eV above the valence-band top and 2.27 eV below the conduction-band bottom. (−3/−5) lies 2.37 eV above the valence-band top and 2.07 eV below the conduction-band bottom. It takes more than one electron at once (negative U), and there the charge −4 lies 0.40 eV higher.", "Counting from the valence-band top, the study from r²SCAN's energies, in the same gap, has (+3/0) at 1.07 eV; (0/−2) at 1.89 eV; (−2/−3) at 2.00 eV; (−3/−5) at 2.21 eV. Not all of that study's levels are settled.", "At a charge of −5, its 6 nearest O (at first 1.98 Å away) move about 0.15 Å outwards. At a charge of −3, its 6 nearest O (at first 1.98 Å away) move by up to 0.2 Å outwards and 0.2 Å inwards, and two O have formed a bond of 1.46 Å. At a charge of −2, with one unpaired electron and 90% of the atoms' spin on two O, its 6 nearest O (at first 1.98 Å away) move by up to 0.3 Å outwards and 0.3 Å inwards, and two O have formed a bond of 1.35 Å. At a charge of 0, with one unpaired electron and 94% of the atoms' spin on three O, one O atom nearby moves 1.7 Å, and then has 2 O at 1.37 Å. At a charge of +3, with two unpaired electrons and 75% of the atoms' spin on four O, one O atom nearby moves 1.9 Å, and then has 1 O at 1.37 Å, while 2 other O atoms move 1.9 Å, and 6 atoms have between them formed 3 O–O bonds of 1.38 Å.", "At a charge of 0, HSE06 leaves a force of 1.6 eV/Å, net of any in the perfect cell, on an atom, so that state might gain up to some tenths of an eV by relaxing.", "At a charge of −3 or above, the vacancy's holes can bond the anions around it in many ways. So further starting structures brought those anions together, or moved one towards the empty site. The most promising new structures, if any, were also relaxed in r²SCAN, and count where it finds them clearly lower. A still lower one isn't ruled out. At a charge of −5 the correction for the cell's size is 4.3 eV. It takes the charge as a point, and hasn't been tested here at so high a charge, so what rests on that state is less sure than usual."], "on_the_method": {"known_error": "This sort of defect wasn't checked systematically, but donors' levels deeper than 0.1 eV were 0.3 eV from measured ones on average, and anion vacancies' 0.5 eV."}}, "run_times": {"this_property": ["Our DFT code, r²SCAN single point (18 atoms, 48 k-points): 11 s on 4 vCPUs (Intel Xeon).", "Our DFT code, HSE06 single point with band energies (18 atoms, 32 k-points, bands at 1 k-point): 31 s on 16 vCPUs (Intel Xeon).", "Our DFT code, r²SCAN single point with band energies (18 atoms, 144 k-points, bands at 4 k-points): 23 s on 4 vCPUs (Intel Xeon).", "Our DFT code, r²SCAN DFPT Γ-point phonons, permittivity and Born charges with their ground state (18 atoms, 48 k-points, further k-points of its own for the field's response): 26 s on 16 vCPUs (AMD EPYC).", "pydefect, finite-size charge corrections, 86 runs: 2 to 4 s each on 4 vCPUs, summing to 3.7 min.", "Its runs, timed or not, include those on the perfect crystal, and the semilocal search for the defect's structures."]}}